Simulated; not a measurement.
{"material": "amorphous Si₇₄N₂₆ at 2.586 g/cm³", "family": "covalent amorphous films", "design": {"base": "Si", "second": "N", "second_percent": 26, "third": null, "third_percent": 0, "fourth": null, "fourth_percent": 0, "packing": 101}, "nominal_atomic_percent": {"N": 26.0, "Si": 74.0}, "method": "One cell of this glass, which learned potentials quenched from the melt and DFT then relaxed. One cell's values scatter about the glass's. Springs hindered gas molecules from forming while it was hot, and where there is Si they also hinder any O from bonding to C or H. The density is an input. So fast a quench leaves far more dangling bonds than a real film has, and the composition may really crystallise or unmix. VASP then calculated the cells in r²SCAN+rVV10 at one k-point, without spin. A cell counts as relaxed if no force is over 0.15 eV/Å. A learned potential proposes how the ions follow a strain or a field, and directions in which it slides are pinned. That can leave one cell's modulus a fifth too high. The moduli are Voigt's averages, an upper bound. Neighbours are counted within 0.4 Å of the sum of their covalent radii but not across four-membered rings, and their means are over the atoms other than hydrogen. The mean bond length averages each kind of bond's median, and leaves out bonds to hydrogen. The formation energy is from the elements' crystals and molecules, whose runs had their own cutoff and k-meshes, with no correction. The electrons' responses are plain r²SCAN's. The spectrum is of independent electrons on a finer mesh, with the empty bands raised by HSE06's shift. The index is at 633 nm, from ε∞ in a finite field, with that spectrum's dispersion. A defect's absorption can pull a cell's index below √ε∞.", "check_against_measurements": {"summary": "Against measurements on deposited films, at their measured densities, this method's mean error, and its root-mean-square error in a change, were: Young's modulus 15% high and 31% (9 cases, and 4 with no value); index 31% high and 76% (10 cases, and 7 with no value); dielectric constant κ 4% low and 23% (13 cases, and 1 with no value). Over amorphous materials of all sorts, they were 1% high and 2% for 50 bond lengths, and 1% high and 13% for 53 coordination numbers. The index did no better than predicting no change. No formation energy or thermal conductivity was compared.", "properties": {"Young's modulus": {"bar": "missed, with an error in a change of 31%, against a bar of 22% and 143% for predicting no change", "least_change_taken_as_resolved": "37%"}, "dielectric constant κ": {"bar": "missed, with an error in a change of 23%, against a bar of 15% and 40% for predicting no change", "least_change_taken_as_resolved": "27%"}, "mean bond length": {"bar": "missed, with an error in a change of 2.7% among films, against a bar of 2% and 22% for predicting no change", "least_change_taken_as_resolved": "4%"}, "mean coordination number": {"bar": "missed, with an error in a change of 13% (15% among films), against a bar of 10% and 69% for predicting no change", "least_change_taken_as_resolved": "17%"}}, "failed": {"refractive index": "an error in a change of 76%, against a bar of 3.5% and 18% for predicting no change"}}, "atoms_in_the_cell": {"N": 26, "Si": 74}, "density_g_per_cm3": 2.586, "youngs_modulus_gpa": 157.197, "mean_coordination": 3.72, "mean_bond_length_angstrom": 2.095, "formation_energy_ev_per_atom": -0.285, "pressure_gpa": 0.942, "bulk_modulus_gpa": 112.781, "shear_modulus_gpa": 62.001, "failures": [], "structure_from_the_learned_potential": {"cubic_cell_side_angstrom": 11.618, "positions_angstrom": {"N": [[10.492, 3.308, 3.726], [6.025, 5.392, 1.205], [1.368, 4.704, 4.318], [0.604, 7.281, 9.672], [3.49, 4.886, 2.275], [7.855, 3.059, 4.568], [5.579, 2.789, 2.362], [8.289, 4.772, 11.08], [11.227, 5.003, 6.036], [1.531, 6.963, 2.331], [4.021, 5.41, 9.551], [8.725, 5.624, 5.365], [3.853, 7.162, 0.863], [9.092, 5.042, 8.153], [11.066, 4.762, 10.153], [9.544, 7.034, 9.901], [10.342, 7.412, 7.181], [8.431, 4.923, 2.511], [10.565, 9.486, 9.093], [1.923, 5.378, 11.509], [10.674, 8.569, 2.502], [8.218, 7.198, 0.739], [10.726, 6.056, 3.413], [4.141, 3.406, 0.066], [8.418, 1.985, 2.15], [11.053, 6.723, 0.543]], "Si": [[10.49, 11.477, 3.816], [2.05, 8.281, 9.833], [7.772, 5.516, 0.962], [11.505, 1.892, 0.162], [9.906, 9.86, 10.71], [3.306, 8.666, 0.173], [10.539, 8.583, 5.826], [2.379, 8.133, 3.377], [6.974, 8.418, 0.993], [4.136, 1.614, 0.042], [5.358, 6.945, 1.685], [2.179, 9.912, 1.843], [1.757, 10.682, 10.277], [3.183, 0.857, 9.738], [8.07, 11.393, 10.735], [8.342, 3.475, 7.77], [4.127, 10.721, 7.104], [5.486, 9.858, 3.691], [2.54, 7.008, 6.654], [5.851, 7.434, 8.088], [6.871, 2.111, 1.362], [4.031, 3.32, 5.18], [7.593, 9.871, 2.707], [11.486, 10.104, 2.22], [2.56, 3.913, 3.39], [8.423, 0.433, 3.027], [5.246, 1.884, 3.888], [11.605, 3.153, 9.761], [5.94, 9.78, 5.938], [9.005, 6.144, 3.69], [9.966, 2.0, 8.612], [1.307, 2.219, 2.131], [3.634, 6.936, 8.794], [7.62, 11.34, 6.43], [9.422, 5.333, 9.83], [9.675, 7.636, 11.528], [11.523, 1.879, 3.895], [4.644, 7.704, 3.756], [1.357, 5.017, 6.068], [9.305, 8.453, 3.663], [5.395, 9.649, 11.259], [7.637, 4.285, 5.729], [10.694, 7.791, 8.859], [11.439, 7.028, 2.194], [11.566, 11.152, 0.092], [7.591, 3.147, 10.978], [5.075, 0.981, 8.355], [6.373, 2.996, 9.0], [9.838, 10.779, 5.972], [4.862, 4.116, 1.504], [7.056, 11.401, 8.669], [9.349, 1.666, 10.86], [2.625, 6.065, 1.341], [5.451, 5.059, 8.593], [0.404, 6.0, 10.888], [2.415, 3.071, 6.822], [3.12, 4.362, 10.593], [2.18, 2.843, 9.107], [2.44, 11.107, 5.399], [2.848, 0.54, 1.726], [8.831, 3.336, 3.169], [1.107, 1.404, 5.869], [2.203, 9.315, 7.608], [11.114, 0.556, 7.273], [4.804, 7.109, 5.971], [11.286, 4.726, 4.295], [5.653, 9.602, 8.916], [0.298, 10.457, 8.51], [7.291, 1.405, 4.817], [3.959, 11.596, 3.651], [6.048, 0.203, 0.334], [5.398, 4.892, 6.196], [1.288, 8.877, 5.326], [9.856, 5.786, 6.743]]}}, "structure_relaxed_by_dft": {"cubic_cell_side_angstrom": 11.618, "positions_angstrom": {"N": [[10.507, 3.303, 3.682], [6.037, 5.398, 1.246], [1.367, 4.709, 4.31], [0.655, 7.305, 9.698], [3.496, 4.876, 2.293], [7.905, 2.994, 4.598], [5.583, 2.784, 2.398], [8.312, 4.781, 11.102], [11.207, 4.947, 6.02], [1.519, 6.979, 2.336], [4.232, 5.545, 9.704], [8.727, 5.591, 5.369], [3.877, 7.156, 0.925], [9.129, 5.022, 8.166], [11.103, 4.776, 10.156], [9.581, 7.033, 9.892], [10.381, 7.39, 7.152], [8.421, 4.907, 2.53], [10.602, 9.462, 9.081], [1.97, 5.393, 11.509], [10.633, 8.573, 2.465], [8.224, 7.213, 0.728], [10.71, 6.061, 3.408], [4.181, 3.409, 0.074], [8.424, 1.956, 2.155], [11.062, 6.723, 0.539]], "Si": [[10.497, 11.451, 3.804], [2.098, 8.328, 9.903], [7.781, 5.521, 0.979], [11.527, 1.906, 0.173], [9.935, 9.885, 10.679], [3.281, 8.634, 0.237], [10.503, 8.574, 5.797], [2.344, 8.168, 3.393], [6.974, 8.433, 0.983], [4.167, 1.615, 11.596], [5.376, 6.938, 1.742], [2.165, 9.908, 1.833], [1.798, 10.721, 10.2], [3.253, 0.898, 9.64], [8.076, 11.39, 10.682], [8.389, 3.444, 7.794], [3.88, 10.454, 7.144], [5.448, 9.792, 3.735], [2.48, 6.767, 6.884], [5.846, 7.626, 7.963], [6.867, 2.103, 1.39], [4.034, 3.317, 5.228], [7.55, 9.879, 2.712], [11.467, 10.109, 2.158], [2.568, 3.899, 3.404], [8.42, 0.412, 3.043], [5.231, 1.886, 3.924], [0.057, 3.168, 9.784], [5.801, 9.703, 6.011], [8.987, 6.138, 3.699], [10.032, 1.994, 8.641], [1.344, 2.182, 2.143], [3.659, 6.962, 8.857], [7.565, 11.274, 6.46], [9.454, 5.334, 9.843], [9.698, 7.651, 11.519], [11.523, 1.87, 3.887], [4.569, 7.657, 3.794], [1.325, 4.949, 6.068], [9.274, 8.454, 3.639], [5.344, 9.663, 11.304], [7.671, 4.235, 5.75], [10.744, 7.769, 8.847], [11.425, 7.036, 2.19], [11.614, 11.189, 0.032], [7.605, 3.157, 11.006], [5.082, 1.193, 8.117], [6.425, 3.028, 9.04], [9.786, 10.748, 5.979], [4.878, 4.114, 1.527], [6.97, 11.52, 8.664], [9.346, 1.667, 10.87], [2.63, 6.069, 1.368], [5.6, 5.15, 8.656], [0.442, 6.016, 10.896], [2.404, 3.064, 6.83], [3.221, 4.424, 10.602], [2.242, 2.92, 9.113], [2.388, 11.231, 5.343], [2.881, 0.513, 1.672], [8.84, 3.315, 3.169], [1.046, 1.462, 5.883], [1.999, 9.008, 7.263], [11.103, 0.503, 7.277], [4.612, 6.999, 5.979], [11.282, 4.724, 4.272], [5.441, 9.79, 8.951], [0.36, 10.361, 8.445], [7.26, 1.355, 4.814], [3.964, 11.603, 3.638], [6.088, 0.197, 0.331], [5.438, 4.88, 6.26], [1.128, 9.178, 5.097], [9.869, 5.758, 6.736]]}}, "run_times": ["melt and quenches on learned NEPs in LAMMPS, and an anneal on PET-MAD-S 1.6, 6 runs (100 atoms): 4,450 to 7,091 s each on 4 vCPUs (AMD EPYC).", "r²SCAN+rVV10 relaxation in VASP, 6 runs (100 atoms): 409 to 1,230 s each on 16 vCPUs (AMD EPYC, Intel Xeon).", "r²SCAN response to a field in VASP, 3 runs (100 atoms): 723 to 2,934 s each on 16 vCPUs (AMD EPYC, Intel Xeon).", "r²SCAN+rVV10 force constants in VASP, 3 runs (100 atoms): 553 to 1,034 s each on 16 vCPUs (AMD EPYC, Intel Xeon).", "r²SCAN+rVV10 elastic constants in VASP, 6 runs (100 atoms): 902 to 1,538 s each on 16 vCPUs (AMD EPYC, Intel Xeon).", "HSE06 levels in VASP, 4 runs (100 atoms): 100 to 149 s each on 16 vCPUs (AMD EPYC, Intel Xeon).", "r²SCAN optical spectrum in VASP, 4 runs (100 atoms): 441 to 725 s each on 16 vCPUs (AMD EPYC, Intel Xeon).", "r²SCAN response to a field in VASP, with no result: 4,595 s on 16 vCPUs (AMD EPYC)."]}